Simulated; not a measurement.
{"formula": "Ca2AgIn", "space_group": "P4/mmm", "property": "plasma frequency and Fermi velocity", "method": {"name": "r²SCAN", "program": "The DFT code and BoltzTraP2 26.3.1", "known_error": "In our tests on 28 metals, its plasma frequencies missed the measured ones by 13% in the median and were mostly too high, most of all in the magnets Fe and FeSn, at 1.7 and 2.6 times the measured."}, "notes": ["BoltzTraP2 interpolated the bands from 765 irreducible k-points. The sums over the Fermi surface are at 300 K, without spin–orbit coupling. The plasma frequency is Drude's, unscreened. All electrons are taken to have one mean free path λ, which isn't calculated. Correlations that make electrons heavier are left out."], "caution": "The crystal's structure or ground state is in some doubt; see the notes after the results.", "structure": {"cell": {"a": 5.377, "c": 3.702}, "sites": [["Ca", "2e", 0, 0.5, 0.5], ["Ag", "1a", 0, 0, 0], ["In", "1c", 0.5, 0.5, 0]], "relaxed_in": "r²SCAN", "starting_structure": "a calculated one from the Alexandria database"}, "values": {"plasma_frequency_eV": 5.56, "rms_fermi_velocity_1e5_m_per_s": 7.29, "resistivity_times_mean_free_path_1e-16_ohm_m2": 12.3, "lowest_plasma_frequency_eV": 5.4, "highest_plasma_frequency_eV": 5.64, "resistivity_times_mean_free_path_along_best_axis_1e-16_ohm_m2": 12.1, "resistivity_times_mean_free_path_along_worst_axis_1e-16_ohm_m2": 12.7}, "ground_state": {"method": "r²SCAN", "program": "dft", "energy_above_hull_meV_per_atom": 33, "magnetic_order": "none"}, "notes_on_the_results": {"notes": ["The plasma frequency is 5.64 eV in the ab plane and 5.40 along c, with a root mean square of 5.56. On their own k-mesh, these sums have 0.60 states per eV and atom at the Fermi level.", "The resistivity times λ is 12.1 × 10⁻¹⁶ Ω m² in the ab plane and 12.7 along c, with a harmonic mean of 12.3.", "The remaining notes are on the crystal's structure and ground state.", "The crystal's relaxation began in space group Pmm2 with 4 atoms in the primitive cell, and ended within 0.03 Å of the higher symmetry of space group P4/mmm.", "Another structure of this formula, one from Alexandria in space group P2/m, lies 12 meV per atom below the crystal."]}, "run_times": {"this_property": ["r²SCAN single point with band energies, 4 runs (4 atoms, 400 k-points): from 14 s (bands at 125 k-points) to 21 s (bands at 320 k-points) on 4 vCPUs (Intel Xeon), summing to 73 s.", "r²SCAN single point with band energies (4 atoms, 400 k-points, bands at 765 k-points): 7 s on 16 vCPUs (Intel Xeon).", "BoltzTraP2, band interpolation and Boltzmann transport, 3 runs (4 atoms, 4 bands): from 7 s (315 irreducible k-points) to 8 s (765 irreducible k-points) on 4 vCPUs (AMD EPYC), summing to 23 s.", "Together these used 8.3 vCPU-minutes."]}}